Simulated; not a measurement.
{"formula": "CoZrF6", "space_group": "R-3m", "property": "dielectric response", "method": {"name": "r²SCAN+U (U = 2.3 eV on Co) finite displacements for the vibrations and the Born charges, by forces and Berry phases, and HSE06 perturbation theory for the electronic permittivity, at 0 K, in its magnetic order and averaged over that order's domains", "program": "dft", "known_error": "In our tests of this method on magnetic insulators in which HSE06 gave a value, most of them with a U, the electronic permittivity was typically 5% from the measured one (12 crystals, whose mean errors reached 10%), and the static one typically 7% (15, many measured at room temperature, whose mean errors reached 21%)."}, "notes": ["Perturbation theory here doesn't take r²SCAN with spin, so the electronic permittivity is HSE06's, on the same structure.", "The indices and the reflectance, at normal incidence, hold well below the gap and above the vibrations, and the polarisability is by Clausius and Mossotti's relation. A single permittivity is a mean over directions, and the single index and the reflectance follow from the mean electronic permittivity. The principal indices are listed lowest first, and the birefringence is their spread.", "Tensors have x along a and y in the plane of a and b, and a Born tensor is that of the atom at its site's listed position, with a row for each direction of the field.", "The listed frequencies are harmonic, at Γ and transverse, with each degenerate set given once, and a negative one is imaginary. Stability away from Γ wasn't calculated.", "The remaining notes are on the crystal's structure and ground state.", "In our tests on five chlorides and bromides, the gap in r²SCAN with a U was up to 1.5 eV too narrow. We have tested no fluoride, whose gap may be several eV too narrow.", "r²SCAN+U can choose the wrong magnetic order, or give one to a crystal that really has none.", "With a U, an order of the d orbitals can distort a crystal far more than it really does."], "caution": "Some of these results are doubtful; see the notes after them.", "values": {"static_permittivity": 5.55, "electronic_permittivity": 2.06, "ionic_permittivity": 3.49, "refractive_index": 1.44, "principal_refractive_indices": [1.433, 1.437, 1.437], "birefringence": 0.004, "reflectance_below_the_gap": 0.032, "electronic_polarisability_Å3_per_formula_unit": 8.24, "static_permittivity_tensor": [[5.29, 0, 0], [0, 5.29, 0], [0, 0, 6.06]], "electronic_permittivity_tensor": [[2.06, 0, 0], [0, 2.06, 0], [0, 0, 2.05]], "born_charges_e": [{"site": "Co", "mean": 2.51, "tensor": [[2.5, 0, 0], [0, 2.5, 0], [0, 0, 2.51]]}, {"site": "Zr", "mean": 4.75, "tensor": [[4.75, 0, 0], [0, 4.75, 0], [0, 0, 4.74]]}, {"site": "F", "mean": -1.21, "tensor": [[-1.52, 0.53, -0.72], [0.53, -0.9, 0.41], [-0.74, 0.43, -1.21]]}], "infrared_active_frequencies_cm-1": [129, 176, 198, 273, 287, 507, 514], "permittivity_that_each_adds": [0.02, 0.95, 1.33, 0.0, 0.02, 0.39, 0.78], "other_optical_frequencies_cm-1": [-28, -27, 152, 237, 237, 482, 660], "highest_polar_longitudinal_frequency_cm-1": 655}, "structure": {"cell": {"a": 5.749, "c": 13.852}, "sites": [["Co", "3a", 0, 0, 0], ["Zr", "3b", 0, 0, 0.5], ["F", "18h", 0.165, 0.835, 0.5838]], "relaxed_in": "r²SCAN+U (U = 2.3 eV on Co)", "starting_structure": "a measured one from the Crystallography Open Database"}, "ground_state": {"method": "r²SCAN+U", "program": "dft", "energy_above_hull_meV_per_atom": 23, "magnetic_order": "antiferromagnetic"}, "notes_on_the_results": {"notes": ["Of the 3.49 that the ions add to the mean permittivity, 1.33 comes from the vibration at 198 cm⁻¹ (kinetic energy 71% F, 15% Co and 14% Zr), 0.95 from that at 176 cm⁻¹ (65% F and 27% Co) and 0.78 from that at 514 cm⁻¹ (82% F and 17% Zr).", "The lowest optical vibration's kinetic energy is 100% F, and the highest one's 100% F.", "The lowest frequency is too near zero to tell whether the crystal would distort, since for such a vibration a real one under 29 cm⁻¹ can't be told from an imaginary one.", "The structure's symmetry forbids piezoelectricity.", "For comparison, the crystal was relaxed again and calculated wholly in PBEsol, with a U of 3.32 eV on Co. Its volume there is 0.7% smaller. Its gap on the k-mesh is then 3.34 eV. That gives a mean electronic permittivity of 2.29 and a static one of 6.00, with the lowest vibration at 10 cm⁻¹. That relaxation, and any run in PBEsol with phonons or Berry phases, count in this record's times, but not in its values.", "The remaining notes are on the crystal's structure and ground state.", "The crystal's relaxation began in space group Fm-3m with 8 atoms in the primitive cell, and didn't keep that symmetry."]}, "run_times": {"this_property": ["r²SCAN+U finite-difference Γ-point phonons with their ground state (16 atoms, 32 k-points, spin-polarised): 4.8 min on 16 vCPUs (Intel Xeon).", "r²SCAN+U single point with Berry-phase polarisation, 5 runs (16 atoms, 4×4×4 k-mesh, spin-polarised): 38 to 68 s each on 4 vCPUs (Intel Xeon), summing to 4.8 min.", "r²SCAN+U single point with Berry-phase polarisation, 10 runs (16 atoms, 4×4×4 k-mesh, spin-polarised): 19 to 57 s each on 16 vCPUs, summing to 6.5 min.", "HSE06 single point (16 atoms, 15 k-points, spin-polarised): 1.9 min on 16 vCPUs (Intel Xeon).", "HSE06 DFPT permittivity and Born charges with their ground state (16 atoms, 15 k-points, spin-polarised): 7.3 min on 32 vCPUs (Intel Xeon).", "PBEsol+U single point, 4 runs (16 atoms, spin-polarised): from 11 s (24 k-points, light settings) to 25 s (32 k-points) on 4 vCPUs (AMD EPYC), summing to 64 s.", "PBEsol+U search for the lowest filling of the orbitals, 2 runs (16 atoms, 15 k-points, spin-polarised, light settings): 11 to 62 s each on 4 vCPUs (AMD EPYC).", "PBEsol+U relaxation, 2 runs (16 atoms, spin-polarised): 13 s (32 k-points, 6 steps) and 17 s (160 k-points, 2 steps) on 16 vCPUs (AMD EPYC).", "PBEsol+U single point with band energies, 3 runs (16 atoms, 160 k-points, spin-polarised): from 15 s (bands at 26 k-points) to 28 s (bands at 45 k-points) on 16 vCPUs (AMD EPYC), summing to 65 s.", "PBEsol+U DFPT Γ-point phonons, permittivity and Born charges with their ground state (16 atoms, 32 k-points, spin-polarised): 8.3 min on 16 vCPUs (Intel Xeon).", "Together these used 11 vCPU-hours."]}}